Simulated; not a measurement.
{"series": "Knocking F, kicked with any ligands of its own, off bare cubic TaN(100), along the normal, after a modification (added F)", "what_changes": "the coverage, and with it the site", "about": "These values are gathered from the members' own records, and the series may have further members that aren't given here. A pair of members is compared in the methods that have both. The methods disagree on it if two put it in opposite orders, each by more than any stated margin, and it's otherwise too close to tell if one is within that margin. Signs are counted likewise. A percentage is null where the mean size is within the margin. Agreement between methods doesn't show that they're right.", "quantities": [{"quantity": "the least kick that takes it off, in eV", "methods_and_checks": ["Molecular dynamics in r²SCAN in VASP, on few k-points, with each threshold found to within 3%. Where surfaces are compared, each has one site, chosen for its few bonds to the host, and beside a foreign atom if any is. It needn't be the easiest site. A group's atoms all get the same velocity, and the threshold for a recoil of just one of them could be quite different. A sample was searched again in other functionals. Three thresholds in r²SCAN were checked against electron-beam damage. A threshold's largest part is the energy to free an atom, which was checked by 24 elements' cohesive energies, without zero-point or spin–orbit terms. In r²SCAN those are a mean of 0.36 eV (6%) off, and the differences between elements 0.51 eV (25%), of which 94% have the right sign. The three thresholds meet the marks that were set beforehand, and those differences miss theirs, of 20%. Neither check has a surface of this sort, so it's unchecked."], "members": [{"member": "1 in the cell, or 1.3 per nm²: F from atom 64, with 1 bond to Ta", "note": "Its own record lists doubts.", "r²SCAN": 6.11}, {"member": "2 in the cell, or 2.6 per nm²: F from atom 64, with 1 bond to Ta", "note": "Its own record lists doubts.", "r²SCAN": 6.1}, {"member": "4 in the cell, or 5.2 per nm²: F from atom 64, with 1 bond to Ta", "note": "Its own record lists doubts.", "r²SCAN": 6.0}, {"member": "6 in the cell, or 7.8 per nm²: F from atom 68, with 1 bond to Ta", "note": "Its own record lists doubts.", "r²SCAN": 5.97}, {"member": "8 in the cell, or 10.4 per nm²: F from atom 64, with 1 bond to Ta", "note": "Its own record lists doubts.", "r²SCAN": 5.96}]}, {"quantity": "the frozen removal energy, in eV", "methods_and_checks": ["In VASP, on few k-points. The energy to take the kicked atoms far away with every atom frozen, theirs and the slab's, as single points on the r²SCAN structure. The slab and the free atoms are each neutral, and each the lowest that a few starting spins led to. The other methods start from r²SCAN's electronic states, and only rVV10 has long-range dispersion. Nothing relaxes, so it's more than a desorption energy. It can't be measured."], "members": [{"member": "1 in the cell, or 1.3 per nm²: F from atom 64, with 1 bond to Ta", "note": "Its own record lists doubts.", "r²SCAN": 6.19, "r²SCAN+rVV10": 6.24, "PBEsol": 6.36, "RPBE": 5.82}, {"member": "2 in the cell, or 2.6 per nm²: F from atom 64, with 1 bond to Ta", "note": "Its own record lists doubts.", "r²SCAN": 6.15, "r²SCAN+rVV10": 6.2, "PBEsol": 6.33, "RPBE": 5.79}, {"member": "4 in the cell, or 5.2 per nm²: F from atom 64, with 1 bond to Ta", "note": "Its own record lists doubts.", "r²SCAN": 6.01, "r²SCAN+rVV10": 6.07, "PBEsol": 6.18, "RPBE": 5.62}, {"member": "6 in the cell, or 7.8 per nm²: F from atom 68, with 1 bond to Ta", "note": "Its own record lists doubts.", "r²SCAN": 6.02, "r²SCAN+rVV10": 6.1, "PBEsol": 6.11, "RPBE": 5.53}, {"member": "8 in the cell, or 10.4 per nm²: F from atom 64, with 1 bond to Ta", "note": "Its own record lists doubts.", "r²SCAN": 5.9, "r²SCAN+rVV10": 6.01, "PBEsol": 6.12, "RPBE": 5.52}], "agreement": {"margin": 0.1, "all methods": {"on_each_member's_sign": {"agree": 5, "disagree": 0}, "on_each_pair's_order": {"agree": 5, "disagree": 0, "too_close_to_tell": 5}}, "r²SCAN+rVV10 against r²SCAN": {"on_each_member's_sign": {"agree": 5, "disagree": 0}, "on_each_pair's_order": {"agree": 5, "disagree": 0, "too_close_to_tell": 5}, "mean_difference": 0.07, "mean_absolute_difference_as_percent_of_the_mean_size": 1.2, "mean_absolute_difference_in_changes_between_members_as_percent_of_their_mean_size": 20.8}, "PBEsol against r²SCAN": {"on_each_member's_sign": {"agree": 5, "disagree": 0}, "on_each_pair's_order": {"agree": 6, "disagree": 0, "too_close_to_tell": 4}, "mean_difference": 0.166, "mean_absolute_difference_as_percent_of_the_mean_size": 2.7, "mean_absolute_difference_in_changes_between_members_as_percent_of_their_mean_size": 37.5}, "RPBE against r²SCAN": {"on_each_member's_sign": {"agree": 5, "disagree": 0}, "on_each_pair's_order": {"agree": 6, "disagree": 0, "too_close_to_tell": 4}, "mean_difference": -0.398, "mean_absolute_difference_as_percent_of_the_mean_size": 6.6, "mean_absolute_difference_in_changes_between_members_as_percent_of_their_mean_size": 38.9}}}]}